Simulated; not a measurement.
{"formula": "Ca6RuGa2", "space_group": "P-62m", "property": "relaxed structure and formation energy", "method": {"name": "r²SCAN", "program": "dft", "known_error": "On alloys and other crystals with few anions or none in our tests, it missed measured formation enthalpies by 0.05 eV per atom and volumes by 1.5% on average. Its competing phases and elements may have used any of our builds. Put on one zero, their energies agreed within 0.13 meV per atom in nine of ten, but about one magnetic run in fifty ended in another state."}, "notes": ["A learned potential took the relaxation's first steps, and DFT finished it. No distortion of lower symmetry was looked for, except any that an order of spins or orbitals brings, so the crystal may be unstable against one.", "The hull is built from a list of measured and predicted phases of these elements, in the same method. Most of those were relaxed by a learned potential and then loosely by DFT, which in a few left the potential's cell as it was.", "In our tests the cohesive energies of 22 transition metals missed by 0.4 eV per atom on average, and a compound carries its elements' errors in proportion.", "The states at the Fermi level are averaged over about 0.1 eV.", "A label such as Ca1 counts that element's sites, in the structure's order.", "The formation energy is relative to fcc Ca, hcp Ru and α-Ga.", "Our list of phases has no other structure of this formula, so none was compared."], "caution": "Some of these results are doubtful; see the notes after them.", "values": {"formation_energy_eV_per_atom": -0.188, "energy_above_hull_meV_per_atom": 98, "cohesive_energy_eV_per_atom": 2.91, "band_gap_eV": 0.0, "states_at_fermi_level_per_eV_per_atom": 0.54, "unenhanced_sommerfeld_coefficient_mJ_per_K2_per_mol_of_atoms": 1.28, "density_g_per_cm3": 3.18, "volume_Å3_per_atom": 27.91, "magnetic_order": "ferromagnetic", "kind_of_order_is_decided_in_this_method": false, "net_moment_μB_per_formula_unit": 0.3, "dimensions_of_bonding": 3, "is_polar": false, "nearest_neighbours_Å": {"Ca–Ru": 2.89, "Ca–Ga": 3.24}, "neighbours": {"Ca1": "4 Ga at 3.28 Å, 1 Ru at 3.37 Å and 6 Ca (4 at 3.60 and 2 at 3.62 Å)", "Ca2": "2 Ru at 2.89 Å (92° apart), 2 Ga at 3.24 Å and 8 Ca (2 at 3.46, 4 at 3.60 and 2 at 3.62 Å)", "Ru": "9 Ca (6 at 2.89 and 3 at 3.37 Å)", "Ga": "9 Ca (3 at 3.24 and 6 at 3.28 Å)"}, "lowest_mixture_of_other_formulas": [{"formula": "Ca28Ga11", "space_group": "Imm2", "share_of_atoms": 0.788, "formation_energy_eV_per_atom": -0.362, "structure_is_from": "the Materials Project"}, {"formula": "Ru", "share_of_atoms": 0.111}, {"formula": "Ca", "share_of_atoms": 0.101}], "energy_above_that_mixture_meV_per_atom": 98}, "structure": {"cell": {"a": 8.333, "c": 4.176}, "sites": [["Ca", "3f", 0.4046, 0, 0], ["Ca", "3g", 0.7601, 0, 0.5], ["Ru", "1a", 0, 0, 0], ["Ga", "2d", "1/3", "2/3", 0.5]], "relaxed_in": "r²SCAN", "before_relaxation": {"source": "a calculated one from the Alexandria database", "space_group": "P-62m", "cell": {"a": 8.412, "c": 4.152}, "sites": [["Ca", "3f", 0.4016, 0, 0], ["Ca", "3g", 0.7589, 0, 0.5], ["Ru", "1a", 0, 0, 0], ["Ga", "2d", "1/3", "2/3", 0.5]]}}, "notes_on_the_results": {"notes": ["The magnetic order is undecided, since the lowest states are too close to rank with confidence. DFT often gives a metal weak moments that the real one lacks, so this one's may not be real."]}, "run_times": {"relaxation_and_ground_state": ["The learned potential PET-MAD, first guess at the structure, which DFT may not use (9 atoms): 13 s on 4 vCPUs (Intel Xeon).", "r²SCAN single point, 9 runs (9 atoms): from 15 s (225 k-points, light settings) to 2.1 min (432 k-points, spin-polarised) on 4 vCPUs (AMD EPYC), summing to 6.3 min.", "r²SCAN single point, 3 runs (18 atoms, spin-polarised, light settings): from 16 s (5×5×5 k-mesh) to 2.5 min (162 k-points) on 16 vCPUs (AMD EPYC), summing to 3.1 min.", "r²SCAN relaxation, 2 runs (9 atoms, 250 k-points, spin-polarised, 9 steps): 48 to 54 s each on 16 vCPUs (AMD EPYC).", "r²SCAN single point with band energies (9 atoms, 432 k-points, bands at 98 k-points, spin-polarised): 46 s on 16 vCPUs (AMD EPYC).", "Together these used 1.9 vCPU-hours."]}}